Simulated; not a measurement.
{"formula": "TmAu2", "space_group": "I4/mmm", "property": "relaxed structure and ground state", "method": {"name": "PBEsol", "program": "VASP 6.6.1", "in_general": "The crystal is relaxed with density functional theory in VASP, a plane-wave PAW code, using PBEsol, a GGA functional, with spin. DFT starts from a learned potential's guess (PET-MAD or PET-OMat) where that lies near the starting structure, and from the starting structure too where the guess goes far. A few collinear magnetic orders are tried wherever a moment survives, and the relaxation keeps the starting symmetry unless such an order lowers it. All this is at 0 K, for perfectly ordered crystals, without zero-point energy, spin–orbit coupling, a Hubbard U or long-range dispersion forces. VASP gives the energies, forces and stresses, and our own optimiser moves the atoms and the cell, with the stress corrected for the finite cutoff.", "caveats": ["Holding 4f in the core can leave false steps in formation energy against La and Lu, which keep it in the valence. We haven't measured them in PBEsol. A frozen 4f shell overstates the lanthanides' contraction. In our r²SCAN tests against measured cells, insulators' volumes were typically 2% too large with Pr or Nd and 1 to 2% too small with Dy to Tm, against 0.5% too large with Y, La or Lu.", "Our PAW files hold the 4f electrons of Tm in the core, as those of a trivalent ion, so its 4f moments and levels are left out unless a method treats that shell by name."]}, "notes": ["Tm is calculated as trivalent, with its 4f electrons held in the core, so their moment and levels are left out.", "Holding 4f in the core can leave false steps in formation energy against La and Lu, which keep it in the valence. We haven't measured them in PBEsol. A frozen 4f shell overstates the lanthanides' contraction. In our r²SCAN tests against measured cells, insulators' volumes were typically 2% too large with Pr or Nd and 1 to 2% too small with Dy to Tm, against 0.5% too large with Y, La or Lu."], "structure": {"cell": {"a": 3.635, "c": 8.849}, "sites": [["Tm", "2a", 0, 0, 0], ["Au", "4e", 0, 0, 0.3348]], "relaxed_in": "PBEsol", "starting_structure": "a measured one from the Crystallography Open Database", "before_relaxation": {"space_group": "I4/mmm", "cell": {"a": 3.644, "c": 8.896}, "sites": [["Tm", "2a", 0, 0, 0], ["Au", "4e", 0, 0, 0.333]]}}, "values": {"volume_Å3_per_atom": 19.49, "density_g_per_cm3": 15.99, "formation_energy_eV_per_atom": -0.912, "band_gap_eV": 0.0, "magnetic_order_without_4f_moments": "none"}, "measured": ["Measured at an unlisted temperature: a = 3.644 Å and c = 8.896 Å (Atoji, The Journal of Chemical Physics, 1970; COD 1510472). The relaxed volume is 1.0% smaller. In the measured cell, the relaxed fractional coordinates put every atom within 0.02 Å of its measured place."], "notes_on_the_results": {"notes": ["Relaxed TmAu₂: space group I4/mmm, 3 atoms in the primitive cell, 19.49 Å³ per atom, 15.99 g/cm³", "Neighbours: Tm has 10 Au at 2.96 Å and 4 Tm at 3.64 Å. Au has 5 Au (1 at 2.92 and 4 at 2.98 Å) and 5 Tm at 2.96 Å.", "Formation energy: −0.912 eV per atom, from hcp Tm (space group P6_3/mmc) and fcc Au (space group Fm-3m).", "Magnetism: no moments. No lower state came from starting with parallel spins. Tm's 4f moment is left out, since its 4f electrons are held in the core.", "Band gap (PBEsol): none, so it is a metal. The density of states at the Fermi level, averaged over about 0.1 eV, is 0.32 per eV per atom."]}, "run_times": {"this_calculation": ["VASP, PBEsol single point, 3 runs (3 atoms, light settings): from 12 s (75 k-points, spin-polarised) to 15 s (400 k-points, spin-polarised) on 16 vCPUs, summing to 40 s.", "The learned potential PET-OMat, finite-difference Hessian to precondition DFT's relaxation, 2 runs (3 atoms): 7 s each on 4 vCPUs (AMD EPYC).", "VASP, PBEsol relaxation, 2 runs (3 atoms, 3 steps): 29 s (400 k-points) and 1.7 min (1,944 k-points) on 16 vCPUs.", "VASP, PBEsol single point with band energies (3 atoms, 864 k-points, bands at 184 k-points): 34 s on 16 vCPUs (AMD EPYC).", "Together these used 55 vCPU-minutes."]}}